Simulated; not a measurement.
{"formula": "Ba2Zn4SnGe3", "space_group": "P-4m2", "property": "electric field gradients and quadrupole couplings", "method": {"name": "r²SCAN", "program": "dft", "known_error": "In our tests on 74 crystals, 83 quadrupole couplings of various elements lay typically 10% from the measured ones, and within 25% four times in five, though small ones can be far off."}, "notes": ["The gradients are for atoms at rest. Vzz is the tensor's principal value of largest size. A coupling is the size of eQVzz/h, for the isotope's tabulated quadrupole moment Q (Stone, IAEA, INDC(NDS)-0833, 2021). A site's number counts its element's sites in the structure's order.", "Spin–orbit coupling is left out, which can move the gradients at and beside Sn. In our tests it moved some heavy elements' by next to nothing, and Bi's in Bi₂Se₃ by over half."], "caution": "Some of these results are doubtful; see the notes after them.", "values": {"sites": {"Ba": {"Vzz_1e21_V_per_m2": 4.25, "asymmetry": 0.15, "isotope": "137Ba", "quadrupole_coupling_size_MHz": 24.3, "highest_NQR_line_MHz": 12.2}, "Zn1": {"Vzz_1e21_V_per_m2": -1.71, "asymmetry": 0.0, "Vzz_axis": "along c", "isotope": "67Zn", "quadrupole_coupling_size_MHz": 5.04, "highest_NQR_line_MHz": 1.51}, "Zn2": {"Vzz_1e21_V_per_m2": -1.77, "asymmetry": 0.0, "Vzz_axis": "along c", "isotope": "67Zn", "quadrupole_coupling_size_MHz": 5.21, "highest_NQR_line_MHz": 1.56}, "Zn3": {"Vzz_1e21_V_per_m2": -2.91, "asymmetry": 0.65, "Vzz_axis": "along c (towards a neighbouring Ge)", "isotope": "67Zn", "quadrupole_coupling_size_MHz": 8.57, "highest_NQR_line_MHz": 2.4}, "Sn": {"Vzz_1e21_V_per_m2": -20.8, "asymmetry": 0.0}, "Ge1": {"Vzz_1e21_V_per_m2": -14.1, "asymmetry": 0.0, "isotope": "73Ge", "quadrupole_coupling_size_MHz": 66.8, "highest_NQR_line_MHz": 11.1}, "Ge2": {"Vzz_1e21_V_per_m2": 1.02, "asymmetry": 0.02, "isotope": "73Ge", "quadrupole_coupling_size_MHz": 4.82, "highest_NQR_line_MHz": 0.804}}}, "structure": {"cell": {"a": 4.559, "c": 10.835}, "sites": [["Ba", "2g", 0, 0.5, 0.2378], ["Zn", "1a", 0, 0, 0], ["Zn", "1b", 0.5, 0.5, 0], ["Zn", "2g", 0, 0.5, 0.6407], ["Sn", "1c", 0.5, 0.5, 0.5], ["Ge", "1d", 0, 0, 0.5], ["Ge", "2g", 0, 0.5, 0.8749]], "relaxed_in": "r²SCAN", "starting_structure": "a calculated one from the Alexandria database"}, "ground_state": {"method": "r²SCAN", "program": "dft", "energy_above_hull_meV_per_atom": 10, "magnetic_order": "none"}, "notes_on_the_results": {"notes": ["At Ba, Sn, Ge1 and Ge2, a coarser mesh of k-points may change the gradient by up to a quarter, or by 0.04 × 10²¹ V/m² where it is small."]}, "run_times": {"this_property": ["r²SCAN single point with electric field gradients (10 atoms, 1,690 k-points): 24 s on 16 vCPUs (AMD EPYC).", "r²SCAN single point with electric field gradients (10 atoms, 784 k-points): 49 s on 4 vCPUs (AMD EPYC).", "Together these used 9.7 vCPU-minutes."]}}